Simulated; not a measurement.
{"formula": "Fr2MoF5", "space_group": "P4/mmm", "property": "relaxed structure and formation energy", "method": {"name": "r²SCAN+U (U = 2.7 eV on Mo)", "program": "dft", "known_error": "On oxides and halides with a U in our tests, it missed measured formation enthalpies by 0.03 eV per atom and volumes by 1% on average."}, "notes": ["A learned potential took the relaxation's first steps, and DFT finished it. No distortion of lower symmetry was looked for, except any that an order of spins or orbitals brings, so the crystal may be unstable against one.", "The values with spin–orbit coupling rest on a further run, with no atom moved and the spins started along c. All the others leave it out.", "The hull is built from a list of measured and predicted phases of these elements, in the same method. Most of those were relaxed by a learned potential and then loosely by DFT, which in a few left the potential's cell as it was.", "The energies of the metals with a U, and of O₂, F₂ and Cl₂, each have a shift that is fitted to measured formation enthalpies.", "In our tests on fluorides of Cr and Co, the method favoured the metal's higher valence by about 0.2 eV per metal atom, which bears on the energy above the hull.", "A label such as F1 counts that element's sites, in the structure's order.", "The formation energy is relative to bcc Fr (a calculated form, as the solid has never been made), Mo's fitted energy and F₂'s fitted energy.", "Our list of phases has no other structure of this formula, so none was compared.", "Nearly all the compounds of Fr from which the hull is built are copies of like elements' compounds, so a missing competing phase is likelier than usual.", "Francium has no stable isotope, so this crystal is radioactive.", "Its gap is called direct or indirect in the zone of the magnetic cell, which is twice as large as the crystal's primitive cell and folds its bands.", "The gap in r²SCAN+U may be too narrow, but a U on Mo or W can also open a gap in a crystal that is really a metal.", "r²SCAN+U can choose the wrong magnetic order, or give one to a crystal that really has none."], "structure": {"cell": {"a": 6.821, "c": 4.194}, "sites": [["Fr", "2e", 0, 0.5, 0.5], ["Mo", "1a", 0, 0, 0], ["F", "1b", 0, 0, 0.5], ["F", "4j", 0.2126, 0.2126, 0]], "relaxed_in": "r²SCAN+U (U = 2.7 eV on Mo)", "before_relaxation": {"source": "a guess, made by putting other elements into another crystal's structure, with its cell estimated from like compounds, by learned potentials and a fit to DFT's volumes", "space_group": "P4/mmm", "cell": {"a": 6.787, "c": 4.124}, "sites": [["Fr", "2e", 0, 0.5, 0.5], ["Mo", "1a", 0, 0, 0], ["F", "1b", 0, 0, 0.5], ["F", "4j", 0.2158, 0.2158, 0]]}}, "values": {"formation_energy_eV_per_atom": -2.93, "energy_above_hull_meV_per_atom": 0, "band_gap_eV": 3.81, "gap_is_direct": false, "least_direct_gap_eV": 3.88, "density_g_per_cm3": 5.42, "volume_Å3_per_atom": 24.39, "magnetic_order": "antiferromagnetic", "kind_of_order_is_decided_in_this_method": true, "net_moment_μB_per_formula_unit": 0.0, "formation_energy_with_spin_orbit_eV_per_atom": -2.928, "band_gap_with_spin_orbit_eV": 3.8, "dimensions_of_bonding": 3, "is_polar": false, "nearest_neighbours_Å": {"Mo–F": 2.05, "Fr–F": 3.22}, "neighbours": {"Fr": "10 F (8 at 3.22 and 2 at 3.41 Å)", "Mo": "6 F (4 at 2.05 and 2 at 2.10 Å) [MoF₆ octahedron]", "F1": "2 Mo at 2.10 Å (180° apart) and 4 Fr at 3.41 Å", "F2": "1 Mo at 2.05 Å and 4 Fr at 3.22 Å"}, "lowest_mixture_of_other_formulas": [{"formula": "Fr3MoF6", "space_group": "Fm-3m", "share_of_atoms": 0.625, "formation_energy_eV_per_atom": -2.918, "structure_is_by_analogy": true}, {"formula": "FrMoF4", "space_group": "P4/mbm", "share_of_atoms": 0.375, "formation_energy_eV_per_atom": -2.903, "structure_is_by_analogy": true}], "energy_above_that_mixture_meV_per_atom": -17}, "notes_on_the_results": {"notes": ["Through its 6 F, Mo shares corners with 2 Mo (Mo–F–Mo 180°). That count leaves out Fr.", "The relaxed crystal is itself among the listed phases, one built by analogy with a form of Cs₂MoF₅.", "Occupations of the d shells' natural orbitals, out of 1 for each spin, with U = 2.7 eV on Mo: Mo, majority 0.99 × 3, 0.25, 0.21 and minority 0.22, 0.18, 0.11, 0.10 × 2."]}, "run_times": {"relaxation_and_ground_state": ["The learned potential PET-MAD, first guess at the structure, which DFT may not use (8 atoms): 13 s on 4 vCPUs (Intel Xeon).", "r²SCAN+U single point, 13 runs: from 5 s (8 atoms, 48 k-points, light settings) to 27 s (8 atoms, 192 k-points, spin-polarised) on 4 vCPUs, summing to 2.9 min.", "r²SCAN+U relaxation (8 atoms, 48 k-points, spin-polarised, 5 steps): 43 s on 4 vCPUs (Intel Xeon).", "r²SCAN+U relaxation (16 atoms, 96 k-points, spin-polarised, 4 steps): 34 s on 16 vCPUs (Intel Xeon).", "r²SCAN+U single point with band energies, 2 runs (16 atoms, 96 k-points, spin-polarised): 13 s (bands at 11 k-points) and 44 s (bands at 38 k-points) on 16 vCPUs (Intel Xeon).", "r²SCAN+U single point with band energies (16 atoms, 3×3×3 k-mesh, bands at 9 k-points, spin-polarised): 22 s on 4 vCPUs (AMD EPYC).", "r²SCAN+U+SOC single point with band energies (16 atoms, 3×3×3 k-mesh, bands at 9 k-points): 1.7 min on 16 vCPUs (Intel Xeon).", "Together these used 68 vCPU-minutes."]}}